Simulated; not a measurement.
{"formula": "Ag4P2S7", "space_group": "C2/c", "property": "phonon spectrum", "method": {"name": "harmonic phonons by finite displacements in r²SCAN", "program": "The DFT code for the forces and phonopy 4.13 for the interpolation, with our own scripts for the force constants and sums", "known_error": "In our tests of r²SCAN on insulators without moments, the highest optical frequency at Γ, without any longitudinal shift, was typically 1.3% from the measured one (91 crystals) and the entropy at 298 K 1.2% (62), with nine in ten within about 6 and 4%, but one soft polar mode was 30% too low."}, "notes": ["The force constants are from frozen waves at 6 distinct wavevectors, on a superlattice that is at least 12 Å across.", "The LO–TO splitting is from Born charges and ε∞ found by perturbation theory with r²SCAN.", "The optical frequencies at Γ are without the shift of the longitudinal modes.", "The sums over the modes are given whether or not the crystal survives to each temperature, and leave out anharmonicity and thermal expansion.", "An instability between the calculated wavevectors could be missed, as could a weak one to a uniform strain.", "The Debye temperature is that of a Debye spectrum with the same mean frequency, and can lie far from the usual one, which rests on the sound waves.", "The dispersion's lines are in the reciprocal axes of the conventional cell, and run from Γ up to the wave that doubles the primitive cell. A point with * is interpolated, which is least sure for the lowest branches, and can make a real mode imaginary. At ζ = 0 the longitudinal modes have their shift for that direction.", "Wavevectors q are in the reciprocal axes of the conventional cell.", "The remaining notes are on the crystal's structure and ground state.", "r²SCAN puts Cu's and Ag's filled d levels too high, so such a compound's gap is typically 0.6 to 1.1 eV too narrow, and can close."], "structure": {"cell": {"a": 10.881, "b": 6.547, "c": 16.333, "beta": 106.73}, "sites": [["Ag", "8f", 0.0394, 0.2153, 0.0538], ["Ag", "8f", 0.2421, 0.2084, 0.662], ["P", "8f", 0.1088, 0.1779, 0.8567], ["S", "4e", 0, -0.0024, 0.25], ["S", "8f", 0.0047, 0.3654, 0.5993], ["S", "8f", 0.1731, 0.064, 0.4359], ["S", "8f", 0.2439, 0.1786, 0.1766]], "relaxed_in": "r²SCAN", "starting_structure": "a measured one from the Crystallography Open Database"}, "values": {"has_imaginary_modes": false, "highest_frequency_cm-1": 597, "optical_frequencies_at_gamma_cm-1": [24, 25, 27, 31, 34, 38, 38, 41, 43, 47, 48, 50, 50, 52, 53, 56, 59, 62, 64, 67, 73, 107, 111, 114, 114, 121, 122, 123, 126, 133, 139, 154, 157, 162, 164, 175, 177, 181, 181, 187, 190, 195, 196, 205, 207, 238, 238, 240, 245, 249, 251, 260, 266, 279, 280, 285, 288, 288, 295, 382, 384, 397, 400, 434, 444, 497, 497, 526, 534, 535, 536, 559, 561, 566, 571], "highest_longitudinal_frequency_at_gamma_cm-1": 591, "frequencies_at_zone_boundary_cm-1": {"q = (0, 0, 1/2)": [15, 15, 18, 18, 29, 29, 32, 32, 36, 36, 43, 43, 48, 48, 50, 50, 52, 52, 58, 58, 62, 62, 68, 68, 111, 111, 117, 117, 120, 120, 125, 125, 138, 138, 155, 155, 165, 165, 176, 176, 181, 181, 190, 190, 194, 194, 207, 207, 238, 238, 243, 243, 250, 250, 264, 264, 280, 280, 288, 288, 292, 292, 383, 383, 399, 399, 443, 443, 497, 497, 534, 534, 536, 536, 560, 560, 569, 569], "q = (1, 0, 0)": [26, 27, 30, 32, 33, 36, 38, 39, 40, 40, 45, 47, 52, 52, 56, 56, 58, 59, 59, 64, 66, 66, 72, 75, 111, 114, 118, 119, 135, 136, 144, 144, 148, 151, 156, 156, 162, 164, 178, 180, 182, 187, 188, 189, 192, 196, 205, 205, 234, 238, 242, 244, 246, 247, 259, 260, 273, 275, 277, 278, 289, 294, 379, 382, 398, 399, 437, 437, 501, 501, 534, 542, 542, 546, 577, 578, 578, 583], "q = (1, 0, 1/2)": [27, 27, 32, 32, 35, 35, 38, 38, 40, 40, 46, 46, 54, 54, 54, 54, 58, 58, 61, 61, 66, 66, 73, 73, 111, 111, 119, 119, 136, 136, 146, 146, 149, 149, 157, 157, 163, 163, 177, 177, 187, 187, 188, 188, 194, 194, 205, 205, 236, 236, 242, 242, 247, 247, 259, 259, 274, 274, 278, 278, 291, 291, 380, 380, 398, 398, 437, 437, 501, 501, 536, 536, 546, 546, 577, 577, 581, 581], "q = (1/2, 1/2, 1/2)": [28, 29, 31, 32, 36, 38, 38, 40, 43, 45, 47, 48, 51, 51, 52, 53, 54, 55, 60, 69, 71, 73, 76, 79, 106, 109, 114, 114, 129, 130, 134, 135, 141, 145, 151, 153, 161, 165, 176, 177, 183, 189, 191, 192, 198, 199, 203, 207, 238, 241, 242, 244, 245, 246, 257, 264, 274, 275, 278, 281, 291, 292, 381, 382, 397, 398, 432, 434, 499, 499, 534, 537, 537, 546, 565, 567, 582, 597], "q = (1/2, 1/2, 0)": [29, 30, 31, 32, 33, 38, 40, 41, 44, 45, 46, 47, 51, 51, 52, 53, 54, 55, 63, 63, 71, 72, 77, 78, 106, 110, 114, 118, 127, 128, 135, 137, 139, 143, 151, 152, 162, 166, 175, 179, 181, 187, 191, 196, 196, 199, 204, 205, 238, 239, 243, 244, 245, 246, 260, 261, 274, 274, 278, 280, 290, 293, 381, 382, 397, 398, 432, 434, 498, 500, 534, 536, 538, 546, 562, 572, 580, 597]}, "dispersion_cm-1": {"(ζ, 0, 0)": {"ζ = 0": [0, 0, 0, 24, 25, 27, 31, 34, 38, 38, 41, 43, 47, 48, 50, 50, 52, 53, 56, 59, 62, 64, 67, 73, 111, 114, 114, 118, 121, 122, 123, 126, 133, 139, 154, 157, 162, 164, 175, 177, 181, 181, 187, 190, 195, 196, 205, 207, 238, 238, 240, 245, 249, 251, 262, 266, 279, 280, 287, 288, 289, 295, 382, 384, 397, 400, 442, 444, 497, 497, 534, 535, 535, 537, 559, 566, 571, 574], "ζ = 1/2*": [23, 23, 28, 30, 31, 33, 36, 37, 38, 40, 45, 46, 47, 49, 53, 55, 57, 58, 59, 64, 65, 65, 69, 69, 108, 114, 117, 119, 127, 129, 132, 133, 143, 144, 155, 158, 161, 162, 175, 177, 183, 184, 188, 191, 194, 194, 206, 207, 238, 240, 243, 244, 246, 247, 260, 262, 276, 277, 283, 283, 292, 292, 381, 383, 398, 399, 439, 439, 500, 500, 531, 538, 539, 544, 570, 571, 577, 579], "ζ = 1": [26, 27, 30, 32, 33, 36, 38, 39, 40, 40, 45, 47, 52, 52, 56, 56, 58, 59, 59, 64, 66, 66, 72, 75, 111, 114, 118, 119, 135, 136, 144, 144, 148, 151, 156, 156, 162, 164, 178, 180, 182, 187, 188, 189, 192, 196, 205, 205, 234, 238, 242, 244, 246, 247, 259, 260, 273, 275, 277, 278, 289, 294, 379, 382, 398, 399, 437, 437, 501, 501, 534, 542, 542, 546, 577, 578, 578, 583]}, "(0, ζ, 0)": {"ζ = 0": [0, 0, 0, 24, 25, 27, 31, 34, 38, 39, 41, 43, 47, 50, 50, 52, 52, 53, 56, 59, 62, 64, 67, 73, 107, 111, 114, 116, 122, 123, 124, 126, 133, 139, 154, 157, 162, 164, 175, 177, 181, 182, 189, 190, 195, 196, 205, 207, 238, 239, 240, 245, 249, 251, 260, 266, 279, 280, 285, 288, 289, 295, 382, 384, 397, 400, 434, 444, 497, 498, 526, 534, 535, 541, 559, 561, 566, 591], "ζ = 1/2*": [28, 30, 32, 33, 35, 37, 40, 40, 44, 45, 46, 48, 49, 50, 50, 52, 54, 54, 58, 70, 71, 74, 76, 79, 108, 109, 114, 119, 123, 130, 134, 136, 136, 144, 151, 152, 160, 167, 176, 179, 182, 186, 191, 192, 197, 198, 205, 208, 239, 242, 242, 243, 245, 246, 257, 264, 272, 275, 278, 281, 290, 293, 380, 382, 397, 399, 431, 435, 498, 499, 535, 536, 540, 542, 562, 572, 584, 594], "ζ = 1": [26, 27, 30, 32, 33, 36, 38, 39, 40, 40, 45, 47, 52, 52, 56, 56, 58, 59, 59, 64, 66, 66, 72, 75, 111, 114, 118, 119, 135, 136, 144, 144, 148, 151, 156, 156, 162, 164, 178, 180, 182, 187, 188, 189, 192, 196, 205, 205, 234, 238, 242, 244, 246, 247, 259, 260, 273, 275, 277, 278, 289, 294, 379, 382, 398, 399, 437, 437, 501, 501, 534, 542, 542, 546, 577, 578, 578, 583]}, "(0, 0, ζ)": {"ζ = 0": [0, 0, 0, 24, 26, 27, 31, 34, 38, 38, 41, 43, 48, 48, 50, 50, 53, 53, 56, 59, 62, 64, 67, 73, 108, 114, 114, 118, 121, 122, 123, 126, 134, 139, 154, 157, 162, 164, 175, 177, 181, 181, 187, 190, 195, 196, 205, 207, 238, 238, 242, 245, 249, 251, 262, 266, 279, 280, 288, 288, 289, 295, 382, 384, 398, 400, 443, 444, 497, 497, 534, 535, 536, 537, 559, 562, 566, 571], "ζ = 1/4*": [8, 9, 18, 22, 23, 29, 30, 34, 36, 38, 42, 43, 48, 48, 50, 50, 52, 53, 57, 60, 60, 66, 66, 71, 109, 113, 115, 119, 120, 121, 123, 126, 136, 139, 154, 156, 163, 165, 175, 177, 181, 181, 188, 192, 193, 196, 206, 207, 238, 238, 242, 244, 249, 251, 263, 265, 279, 280, 288, 288, 290, 294, 382, 383, 398, 400, 443, 443, 497, 497, 534, 535, 536, 536, 559, 561, 567, 570], "ζ = 1/2": [15, 15, 18, 18, 29, 29, 32, 32, 36, 36, 43, 43, 48, 48, 50, 50, 52, 52, 58, 58, 62, 62, 68, 68, 111, 111, 117, 117, 120, 120, 125, 125, 138, 138, 155, 155, 165, 165, 176, 176, 181, 181, 190, 190, 194, 194, 207, 207, 238, 238, 243, 243, 250, 250, 264, 264, 280, 280, 288, 288, 292, 292, 383, 383, 399, 399, 443, 443, 497, 497, 534, 534, 536, 536, 560, 560, 569, 569]}}, "density_of_states": {"bin_width_cm-1": 40, "percent_of_modes": [11, 20, 5, 11, 13, 5, 12, 4, 0, 5, 2, 0, 3, 5, 5]}, "mean_frequency_cm-1": 212, "mean_frequency_by_element_cm-1": {"Ag": 64, "P": 388, "S": 246}, "debye_temperature_of_the_mean_frequency_K": 406, "widest_gap_cm-1": 84, "branch_groups": [{"branches": 24, "range_cm-1": [0, 80], "kinetic_energy_percent": {"Ag": 85, "S": 13}}, {"branches": 24, "range_cm-1": [105, 208], "kinetic_energy_percent": {"S": 75, "Ag": 13, "P": 12}}, {"branches": 14, "range_cm-1": [234, 295], "kinetic_energy_percent": {"S": 87, "P": 10}}, {"branches": 2, "range_cm-1": [379, 384], "kinetic_energy_percent": {"S": 95}}, {"branches": 2, "range_cm-1": [397, 400], "kinetic_energy_percent": {"S": 94}}, {"branches": 2, "range_cm-1": [431, 449], "kinetic_energy_percent": {"S": 54, "P": 45}}, {"branches": 2, "range_cm-1": [497, 501], "kinetic_energy_percent": {"P": 58, "S": 42}}, {"branches": 4, "range_cm-1": [526, 549], "kinetic_energy_percent": {"P": 61, "S": 39}}, {"branches": 4, "range_cm-1": [556, 597], "kinetic_energy_percent": {"P": 63, "S": 37}}], "zero_point_energy_meV_per_atom": 39.4, "vibrational_free_energy_meV_per_atom": {"50 K": 38, "100 K": 32, "200 K": 11, "298 K": -21, "600 K": -158, "1000 K": -398}, "vibrational_entropy_J_per_K_mol_atoms": {"50 K": 6.8, "100 K": 14.6, "200 K": 26.5, "298 K": 34.9, "600 K": 51.2, "1000 K": 63.7}, "isochoric_heat_capacity_J_per_K_mol_atoms": {"50 K": 8.5, "100 K": 14.2, "200 K": 19.8, "298 K": 22.1, "600 K": 24.1, "1000 K": 24.6}, "isochoric_specific_heat_at_298_K_J_per_g_K": 0.401, "mean_on_site_force_constant_N_per_m": {"Ag": 40, "P": 336, "S": 147}, "rms_displacement_along_one_axis_at_298_K_Å": {"Ag": 0.186, "P": 0.107, "S": 0.127}, "rms_displacement_along_one_axis_at_0_K_Å": {"Ag": 0.057, "P": 0.048, "S": 0.056}, "rms_displacement_by_axis_at_298_K_Å": {"Ag": {"a": 0.178, "b": 0.19, "c": 0.183}, "P": {"a": 0.106, "b": 0.109, "c": 0.106}, "S": {"a": 0.126, "b": 0.126, "c": 0.128}}}, "ground_state": {"method": "r²SCAN", "program": "dft", "energy_above_hull_meV_per_atom": 0, "magnetic_order": "none"}, "notes_on_the_results": {"notes": ["The zone's boundary is listed only where a wave doubles the cell. The softest mode there has 66% of its kinetic energy on Ag and 27% on S. Ag moves furthest."]}, "run_times": {"this_property": ["r²SCAN single point, 179 runs: from 16 s (26 atoms, 64 k-points) to 2.0 min (52 atoms, 32 k-points) on 16 vCPUs, summing to 3.2 h.", "r²SCAN DFPT permittivity and Born charges with their ground state (26 atoms, 32 k-points, further k-points of its own for the field's response): 53 s on 16 vCPUs (AMD EPYC).", "phonopy, phonon spectrum and thermal properties from given force constants (26 atoms): 9 s on 4 vCPUs (AMD EPYC).", "phonopy, phonon density of states from given force constants (26 atoms): 5 s on 4 vCPUs (AMD EPYC).", "phonopy, phonon dispersion from given force constants (26 atoms): 2 s on 4 vCPUs (AMD EPYC).", "Together these used 51 vCPU-hours."]}}